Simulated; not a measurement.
{"formula": "LiTlTcCl6", "space_group": "P-31c", "property": "lattice thermal conductivity", "of": {"temperature_K": 300}, "method": {"name": "the phonons' Boltzmann equation by relaxation times, with three-phonon and isotope scattering but none by spins, and wave-like tunnelling between branches, on forces from r²SCAN+rVV10", "program": "The DFT code and phono3py 4.13, with our own scripts for the force constants", "known_error": "In our tests near 300 K, some in PBEsol, crystals that were too anharmonic for this method or had imaginary modes came out at 0.3 to 4 times the measured value."}, "notes": ["The crystal is taken as perfectly ordered, and any mixing of its elements on one kind of site, as in a solid solution, would usually lower the conductivity, and greatly if their masses differ widely.", "Tc is taken as one isotope, and the defects that radioactive decay leaves in a real crystal, which lower its conductivity, are left out.", "Wavevectors q are in the reciprocal axes of the conventional cell.", "The vibrations are calculated without spin–orbit coupling, which can shift them with such heavy atoms.", "The remaining notes are on the crystal's structure and ground state.", "Without a U, the gap in r²SCAN+rVV10 of a compound with moments on an open d shell can be several times too narrow.", "r²SCAN+rVV10 can choose the wrong magnetic order, or give one to a crystal that really has none."], "caution": "Some of these results are doubtful; see the notes after them.", "values": {"conductivity_W_per_m_K": null}, "structure": {"cell": {"a": 6.356, "c": 13.76}, "sites": [["Li", "2c", "1/3", "2/3", 0.25], ["Tl", "2b", 0, 0, 0], ["Tc", "2d", "2/3", "1/3", 0.25], ["Cl", "12i", 0.0194, 0.3761, 0.6505]], "relaxed_in": "r²SCAN+rVV10", "starting_structure": "a calculated one from the Alexandria database"}, "ground_state": {"method": "r²SCAN+rVV10", "program": "dft", "energy_above_hull_meV_per_atom": 57, "magnetic_order": "antiferromagnetic"}, "notes_on_the_results": {"notes": ["The conductivity isn't settled, since the fitted force constants give imaginary phonons, among them one of 11i cm⁻¹ at q = (1/3, 0, 0) (in the Brillouin zone of P-31c), with 67% of its kinetic energy on Cl, 16% on Tc and 15% on Tl, so the crystal may be unstable at 0 K in this method, though the error from the fit or the k-points can be as large in a soft mode.", "With the imaginary modes simply left out, phono3py gives 0.39 W/(m K) at 300 K, as a mean over directions, with principal values from 0.30 to 0.43. That is by relaxation times and tunnelling, and without four-phonon scattering. It may be far off, and counts as no value. In our test in DFT, five real crystals with modes of up to 110i cm⁻¹ came out at 0.3 to 1.9 times their measured conductivities.", "The forces are those of the antiferromagnetic state that was calculated, at 0 K. Its spins then have less symmetry than the crystal, so the fit averages the force constants over their domains, and misses the harmonic forces by 0.5%. Heat that the spins carry is left out, and so is their scattering of phonons. That scattering would lower the lattice's part, above all where the spins are disordered. In our test at 300 K, MnF₂, MnO and MnTe, and NiO and Fe₂O₃ with a U, came out at 0.7 to 1.4 times their measured conductivities, but Cr₂O₃ at 3.4 times.", "Its harmonic spectrum, by frozen waves, leaves it unsettled whether any mode is imaginary. The lowest came out at 10i cm⁻¹ at q = (1/3, 0, 0)."]}, "run_times": {"this_property": ["Drawing of randomly displaced supercells: 2 s on 4 vCPUs (Intel Xeon).", "r²SCAN+rVV10 single point, 44 runs (spin-polarised): from 20 s (144 atoms, 1 k-point) to 5.8 min (180 atoms, 2×2×2 k-mesh) on 16 vCPUs, summing to 42 min.", "PBEsol+U single point (36 atoms, 12 k-points, spin-polarised): 12 s on 16 vCPUs (AMD EPYC).", "PBEsol+U relaxation, 2 runs (36 atoms, spin-polarised): 16 s (12 k-points, 6 steps) and 20 s (54 k-points, 2 steps) on 16 vCPUs (AMD EPYC).", "PBEsol+U single point with band energies, 2 runs (36 atoms, 54 k-points, spin-polarised): 34 s (bands at 20 k-points) and 43 s (bands at 47 k-points) on 16 vCPUs (AMD EPYC).", "PBEsol+U DFPT permittivity and Born charges with their ground state (36 atoms, 16 k-points, further k-points of its own for the field's response, spin-polarised): 4.8 min on 16 vCPUs (AMD EPYC).", "phono3py, harmonic phonons, after a fit of force constants to given forces (18 atoms, 405 q-points): 68 s on 16 vCPUs (AMD EPYC).", "phono3py, phonon Boltzmann transport by relaxation times with three-phonon scattering, after a fit of force constants to given forces (18 atoms, 405 q-points): 2.5 min on 16 vCPUs (AMD EPYC).", "Together these used 14 vCPU-hours."]}}